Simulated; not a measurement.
{"formula": "Y2PtGa2", "space_group": "C2/m", "property": "Bader charges", "method": {"name": "r²SCAN, with Bader's analysis of the density", "program": "our DFT code", "known_error": "In our tests on over 100 crystals, our DFT code's and VASP's mean charges of an element differed by 0.01 e in the median, and by about 0.3 e at most, in perchlorates, where our DFT code's match a calculation with all the electrons."}, "notes": ["Sites are numbered by element in the order of the structure's list, and are given only where an element's atoms differ by 0.05 e or more.", "A Bader charge is not an oxidation state: in a salt it's usually smaller, and in an alloy it also counts how the atoms share the space.", "Our own script averages the atoms' charges, and gives any maximum of the density on a bond between two like atoms of a non-metal or metalloid to those atoms.", "Electrons between the atoms, as in an electride, count as an atom's unless the density has a maximum there.", "The values leave out spin–orbit coupling."], "values": {"mean_charges_e": {"Y": 1.68, "Pt": -1.84, "Ga": -0.76}, "charges_of_unlike_sites_e": {"Ga1": -0.19, "Ga2": -1.33}, "mean_basin_volumes_Å3": {"Y": 16.4, "Pt": 27.7, "Ga": 23.1}}, "structure": {"cell": {"a": 10.609, "b": 4.311, "c": 10.482, "beta": 116.99}, "sites": [["Y", "4i", 0.0088, 0, 0.329], ["Y", "4i", 0.1878, 0, 0.1169], ["Pt", "4i", 0.2741, 0, 0.662], ["Ga", "4i", 0.3543, 0, 0.4472], ["Ga", "4i", 0.4761, 0, 0.1111]], "relaxed_in": "r²SCAN", "starting_structure": "a calculated one from the Alexandria database"}, "ground_state": {"method": "r²SCAN", "program": "our DFT code", "energy_above_hull_meV_per_atom": 16, "magnetic_order": "none"}, "run_times": {"this_property": ["Our DFT code, r²SCAN single point with Bader charges (10 atoms, 480 k-points): 20 s on 16 vCPUs (AMD EPYC)."]}}